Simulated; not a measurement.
{"formula": "Rb2PtCl6", "space_group": "Fm-3m", "property": "point defect", "of": {"defect": "Rb on Pt's site"}, "method": {"name": "DD-RSH-CAM supercell at one k-point, with the atoms held where r²SCAN+rVV10 left them after a search in PBEsol, and corrected for its size", "program": "VASP 6.6.1, with our DFT code for the band gap and the permittivities, and pydefect 0.10.1 for the correction"}, "notes": ["Charges from +3 to −3 were calculated, in a supercell of 54 atoms whose images lie 12.0 Å apart. There, at one mean-value k-point, away from Γ, VASP relaxed 31 defect structures with PBEsol, and then, with r²SCAN+rVV10, the best at each charge that the defect held. A relaxation stops, often at its first step in the second functional, once it is predicted to gain under 4 meV more in the first or 8 meV in the second, and that gain is counted. One that runs out of steps may have up to 50 meV left. The size correction (after Kumagai and Oba) uses a static permittivity of 5.4.", "The remaining notes are on the crystal's structure and ground state.", "In our tests on compounds of Rh, Ir, Pd, Pt or Au with oxygen or a halogen, the gap in r²SCAN+rVV10 was typically 30 to 50% narrower than HSE06's, which may itself be too wide.", "With spin–orbit coupling a gap in r²SCAN+rVV10 is usually too narrow, so it needn't be nearer the real one than the gap without."], "caution": "Some of these results are doubtful; see the notes after them.", "structure": {"cell": {"a": 9.824}, "sites": [["Rb", "8c", 0.25, 0.25, 0.25], ["Pt", "4a", 0, 0, 0], ["Cl", "24e", 0.2374, 0, 0]], "relaxed_in": "r²SCAN+rVV10", "starting_structure": "a measured one from the Crystallography Open Database"}, "values": {"host_band_gap_eV": 4.88, "stable_charges": null, "transition_levels": [{"charges": "+3/+2", "above_valence_band_eV": 0.21, "below_conduction_band_eV": 4.67}, {"charges": "+2/+1", "above_valence_band_eV": 1.49, "below_conduction_band_eV": 3.39}, {"charges": "+1/-1", "above_valence_band_eV": null, "below_conduction_band_eV": null}, {"charges": "-1/-3", "above_valence_band_eV": null, "below_conduction_band_eV": null}]}, "ground_state": {"method": "r²SCAN+rVV10", "program": "our DFT code", "energy_above_hull_meV_per_atom": 0, "magnetic_order": "none"}, "notes_on_the_results": {"notes": ["VASP then ran DD-RSH-CAM on eight of the defect's structures and on the perfect cell, with the atoms held. Those are the states that were stable in r²SCAN or might become so, and the hybrid hasn't tested any other charge. The valence-band top is the perfect cell's highest level, moved by r²SCAN's step from its k-point to the true top, and the gap of 4.9 eV is DD-RSH-CAM's by our DFT code. These values leave out spin–orbit coupling, which narrows the ground state's gap by 0.14 eV. DD-RSH-CAM's share of exact exchange falls from 100% at short range to 31% at long range, which is the inverse of the crystal's electronic permittivity, and is half way between at 0.4 Å. Where a band edge is made of d levels whose shell isn't full, DD-RSH-CAM's gap can be far too wide: by 1 to 3 eV in the monoxides from MnO to NiO (Liu et al., 2020, J. Phys.: Condens. Matter 32, 015502). In our tests it is 0.7 eV too wide in TiO₂, whose shell is empty, and in LiCoO₂, whose cobalt has no moment, it is 6.5 eV where HSE06 gives 4.2.", "The study in r²SCAN has these doubts. The closed shell at a charge of −1 came out unstable beside a stable open one, from whose structure it wasn't started. So a lower form or spin of it may have been missed, and its energy and levels aren't settled. The hybrid ran only on its structures, so a level beside a charge of −1 isn't settled here either.", "As the Fermi level rises through the gap, the defect's charge seems to go from +3 to +2, then +1, then −1, then −3. (+3/+2) lies 0.21 eV above the valence-band top and 4.67 eV below the conduction-band bottom. (+2/+1) lies 1.49 eV above the valence-band top and 3.39 eV below the conduction-band bottom. (+1/−1) isn't settled, and came out 3.56 eV above the valence-band top and 1.31 eV below the conduction-band bottom. It takes more than one electron at once (negative U), and there the charge 0 lies 0.13 eV higher. (−1/−3) isn't settled, and came out 3.69 eV above the valence-band top and 1.19 eV below the conduction-band bottom. It takes more than one electron at once (negative U), and there the charge −2 lies 0.42 eV higher.", "Counting from the valence-band top, the study from r²SCAN+rVV10's energies, in HSE06's gap of 3.2 eV, has (+2/+1) at 0.41 eV; (+1/−2) at 2.23 eV; (−2/−3) at 2.63 eV. That puts (+2/+1) 2.75 eV, (+1/−2) 0.93 eV and (−2/−3) 0.52 eV below HSE06's conduction-band bottom. Not all of that study's levels are settled.", "At a charge of −3, it has 6 Cl at 2.98 Å, where Pt had 6 Cl at 2.33 Å. At a charge of −1, it has 6 Cl at 2.88 to 3.15 Å, where Pt had 6 Cl at 2.33 Å, and lies 0.9 Å off the site, and 3 Cl atoms have moved 0.9 to 1.1 Å off their sites, and two Cl have formed a bond of 2.00 Å. At a charge of +1, it has 9 Cl at 3.18 to 3.66 Å and 2 Rb at 3.69 to 3.76 Å, where Pt had 6 Cl at 2.33 Å (of which 1 Cl is now 5.04 Å away), and lies 2.3 Å off the site, and 3 Cl atoms have moved 2.7 to 3.6 Å off their sites, and two Cl have formed a bond of 2.13 Å. At a charge of +2, with one unpaired electron and 68% of the atoms' spin on one Cl, it has 9 Cl at 3.26 to 3.73 Å and 4 Rb at 3.76 to 3.96 Å, where Pt had 6 Cl at 2.33 Å (of which 1 Cl is now 5.29 Å away), and lies 2.6 Å off the site, and 3 Cl atoms have moved 2.8 to 3.6 Å off their sites, and two Cl have formed a bond of 2.13 Å. At a charge of +3, it has 7 Cl at 3.14 to 3.44 Å and 2 Rb at 3.41 Å, where Pt had 6 Cl at 2.33 Å (of which 1 Cl is now 4.70 Å away), and lies 2.4 Å off the site, and one Cl atom has moved 3.3 Å off its site, and two Cl have formed a bond of 2.09 Å.", "At a charge of +3, DD-RSH-CAM leaves a force of 2.3 eV/Å, net of any in the perfect cell, on an atom, so that state might gain up to some tenths of an eV by relaxing.", "That near the valence-band top, and at so high a charge, (+3/+2) may not lie in the gap at all, given the error of the correction for the cell's size.", "At a charge of +1, +2 and +3 it has moved so far that it is really an interstitial beside a vacancy. This Rb has no valence electron left to give once the defect's charge is −3, so at −1, +1 and +3 the further holes are on the host's atoms. Only the nearest neighbours are listed, so longer bonds may be left out.", "In the study in r²SCAN, the last hole at a charge of +3 is bound hardly more deeply, if at all, than one that traps itself in the perfect crystal, which gains perhaps 0.18 eV with its self-interaction avoided. So it may belong or pass to the host, and that charge may not be stable."], "on_the_method": {"known_error": "This sort of defect wasn't checked systematically, but donors' levels deeper than 0.1 eV were 0.4 eV from measured ones on average, and anion vacancies' 0.2 eV."}}, "run_times": {"this_property": ["Our DFT code, r²SCAN DFPT permittivity and Born charges with their ground state (9 atoms, 4×4×4 k-mesh, further k-points of its own for the field's response): 17 s on 4 vCPUs (AMD EPYC).", "Our DFT code, RPA@r²SCAN dielectric matrix at one q-point with its ground state (9 atoms, 4 k-points, 989 empty bands, 150 eV screening cutoff): 12 s on 16 vCPUs (Intel Xeon).", "Our DFT code, DD-RSH-CAM single point (9 atoms, 4×4×4 k-mesh): 26 s on 16 vCPUs (AMD EPYC).", "Our DFT code, r²SCAN single point, 2 runs (9 atoms): 5 s (4×4×4 k-mesh) and 9 s (6×6×6 k-mesh) on 4 vCPUs (AMD EPYC).", "Our DFT code, r²SCAN single point with band energies, 2 runs (9 atoms, 4×4×4 k-mesh): 6 s (bands at 3 k-points) and 9 s (bands at 20 k-points) on 4 vCPUs (AMD EPYC).", "Our DFT code, HSE06 single point (9 atoms, 4×4×4 k-mesh): 18 s on 16 vCPUs (AMD EPYC).", "Our DFT code, r²SCAN single point with band energies (9 atoms, 5×5×5 k-mesh, bands at 4 k-points): 9 s on 4 vCPUs (AMD EPYC).", "Our DFT code, r²SCAN DFPT Γ-point phonons, permittivity and Born charges with their ground state (9 atoms, 4×4×4 k-mesh, further k-points of its own for the field's response): 18 s on 16 vCPUs (AMD EPYC).", "pydefect, finite-size charge corrections, 48 runs: 2 to 3 s each on 4 vCPUs, summing to 1.9 min.", "Its runs, timed or not, include those on the perfect crystal, and the semilocal search for the defect's structures."]}}